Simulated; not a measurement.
{"series": "Wet etching by HCl, with 3 further water molecules: In(OH)₂(H₂O) bound to an element of group V", "what_changes": "the group that leaves", "about": "These values are gathered from the members' own records, and the series may have further members that aren't given here. A pair of members is compared in the methods that have both. The methods disagree on it if two put it in opposite orders, each by more than any stated margin, and it's otherwise too close to tell if one is within that margin. Signs are counted likewise. A percentage is null where the mean size is within the margin. Agreement between methods doesn't show that they're right.", "quantities": [{"quantity": "the free-energy barrier at 25 °C, in kJ/mol, as the largest rise from the separate reactants, their complex or an intermediate", "methods_and_checks": ["Each cluster is a free molecule, whose name gives the bond that breaks after a dash, or as atoms 1 and 2 of its SMILES, and one step's rate isn't a film's etch rate. The functionals' values are def2-TZVPD single points by PySCF 2.15.1, in SMD water unless another continuum is named, on B3LYP-D4's structures, which a learned potential proposed, and with B3LYP-D4's vibrations. Any CCSD(T) is Psi4 1.11's DLPNO, with MP2's correction to the basis limit and ωB97M-V's solvation. The separate reactants are the cluster alone, and the etchant with its waters, each at 1 mol/L but for water, which is pure. Every method's barrier is along the path whose top is the lowest found by ωB97M-V, though it may start from a minimum beside that path, and every method's highest free energy is on that same path, which needn't be the lowest by the other methods. These calculations missed their check against measurements. ωB97M-V's barriers are 13 kJ/mol (17%) off on average for molecules in water, and order 49 of 53 clearly different pairs rightly, but its differences are about as far off as the measured ones are large. Against films' etch rates it's 27 kJ/mol (30%) off for Si, Ge and their compounds, and 44 (54%) too low for metals' oxides. It orders only 24 of 35 clear pairs of films rightly, and wrongly makes nitride faster than silica in dilute HF, and Ge slower than Si in H₂O₂.", "A metal starts with at most four neighbours here, fewer than it has in many solids, and so may react far more easily than its film. Its levels include its uptake of water, which is taken to be fast, so they aren't like for like with a nonmetal's. It can take up only the case's own few waters, which it shares with any second metal, so it may still have too few.", "The etchant's parts start together, and the cost of bringing them together from a dilute bath is left out."], "members": [{"member": "In(OH)₂(H₂O)–NH₂", "note": "Binding first. Its zero leaves out the coming together of Cl⁻ and H₃O⁺ from a dilute bath, whose free energy is +22 kJ/mol by ωB97M-V at 1 mol/L, from three waters round each. The cluster's form has NH₃(In) and OH(In) in place of the named form's NH₂(In) and OH₂(In), since none was found that is clearly lower by ωB97M-V.", "ωB97M-V": 49.9, "PBE0-D3(BJ)": 47.8, "r²SCAN-D4": 51.7, "LC-ωPBE-D3(BJ)": 50.9, "ωB97M-V in C-PCM": 52.4}, {"member": "In(OH)₂(H₂O)–PH₂", "note": "Binding first. Its zero leaves out the coming together of Cl⁻ and H₃O⁺ from a dilute bath, whose free energy is +22 kJ/mol by ωB97M-V at 1 mol/L, from three waters round each.", "ωB97M-V": 94.0, "PBE0-D3(BJ)": 82.8, "r²SCAN-D4": 77.6, "LC-ωPBE-D3(BJ)": 79.7, "CCSD(T)": 94.7, "ωB97M-V in C-PCM": 97.0}, {"member": "In(OH)₂(H₂O)–AsH₂", "note": "Binding first. Its zero leaves out the coming together of Cl⁻ and H₃O⁺ from a dilute bath, whose free energy is +22 kJ/mol by ωB97M-V at 1 mol/L, from three waters round each.", "ωB97M-V": 102.3, "PBE0-D3(BJ)": 93.2, "r²SCAN-D4": 89.6, "LC-ωPBE-D3(BJ)": 86.3, "CCSD(T)": 108.0, "ωB97M-V in C-PCM": 118.5}, {"member": "In(OH)₂(H₂O)–SbH₂", "note": "Binding first. Its zero leaves out the coming together of Cl⁻ and H₃O⁺ from a dilute bath, whose free energy is +22 kJ/mol by ωB97M-V at 1 mol/L, from three waters round each. Its record lists a doubt.", "ωB97M-V": 133.4, "PBE0-D3(BJ)": 128.3, "r²SCAN-D4": 125.5, "LC-ωPBE-D3(BJ)": 117.5, "ωB97M-V in C-PCM": 152.8}], "agreement": {"margin": 4.0, "all methods": {"on_each_member's_sign": {"agree": 4, "disagree": 0}, "on_each_pair's_order": {"agree": 6, "disagree": 0}}, "PBE0-D3(BJ) against ωB97M-V": {"on_each_member's_sign": {"agree": 4, "disagree": 0}, "on_each_pair's_order": {"agree": 6, "disagree": 0}, "mean_difference": -6.87, "mean_absolute_difference_as_percent_of_the_mean_size": 7.2, "mean_absolute_difference_in_changes_between_members_as_percent_of_their_mean_size": 12.1}, "r²SCAN-D4 against ωB97M-V": {"on_each_member's_sign": {"agree": 4, "disagree": 0}, "on_each_pair's_order": {"agree": 6, "disagree": 0}, "mean_difference": -8.8, "mean_absolute_difference_as_percent_of_the_mean_size": 10.2, "mean_absolute_difference_in_changes_between_members_as_percent_of_their_mean_size": 23.0}, "LC-ωPBE-D3(BJ) against ωB97M-V": {"on_each_member's_sign": {"agree": 4, "disagree": 0}, "on_each_pair's_order": {"agree": 6, "disagree": 0}, "mean_difference": -11.3, "mean_absolute_difference_as_percent_of_the_mean_size": 12.4, "mean_absolute_difference_in_changes_between_members_as_percent_of_their_mean_size": 20.3}, "ωB97M-V in C-PCM against ωB97M-V": {"on_each_member's_sign": {"agree": 4, "disagree": 0}, "on_each_pair's_order": {"agree": 6, "disagree": 0}, "mean_difference": 10.3, "mean_absolute_difference_as_percent_of_the_mean_size": 10.8, "mean_absolute_difference_in_changes_between_members_as_percent_of_their_mean_size": 24.7}, "CCSD(T) against ωB97M-V": {"on_each_member's_sign": {"agree": 2, "disagree": 0}, "on_each_pair's_order": {"agree": 1, "disagree": 0}, "mean_difference": 3.2, "mean_absolute_difference_as_percent_of_the_mean_size": 3.3, "mean_absolute_difference_in_changes_between_members_as_percent_of_their_mean_size": 60.2}}}, {"quantity": "the path's highest free energy above the separate reactants at 25 °C, in kJ/mol", "methods_and_checks": ["Each cluster is a free molecule, whose name gives the bond that breaks after a dash, or as atoms 1 and 2 of its SMILES, and one step's rate isn't a film's etch rate. The functionals' values are def2-TZVPD single points by PySCF 2.15.1, in SMD water unless another continuum is named, on B3LYP-D4's structures, which a learned potential proposed, and with B3LYP-D4's vibrations. Any CCSD(T) is Psi4 1.11's DLPNO, with MP2's correction to the basis limit and ωB97M-V's solvation. The separate reactants are the cluster alone, and the etchant with its waters, each at 1 mol/L but for water, which is pure. Every method's barrier is along the path whose top is the lowest found by ωB97M-V, though it may start from a minimum beside that path, and every method's highest free energy is on that same path, which needn't be the lowest by the other methods. These calculations missed their check against measurements. ωB97M-V's barriers are 13 kJ/mol (17%) off on average for molecules in water, and order 49 of 53 clearly different pairs rightly, but its differences are about as far off as the measured ones are large. Against films' etch rates it's 27 kJ/mol (30%) off for Si, Ge and their compounds, and 44 (54%) too low for metals' oxides. It orders only 24 of 35 clear pairs of films rightly, and wrongly makes nitride faster than silica in dilute HF, and Ge slower than Si in H₂O₂.", "A metal starts with at most four neighbours here, fewer than it has in many solids, and so may react far more easily than its film. Its levels include its uptake of water, which is taken to be fast, so they aren't like for like with a nonmetal's. It can take up only the case's own few waters, which it shares with any second metal, so it may still have too few.", "The etchant's parts start together, and the cost of bringing them together from a dilute bath is left out."], "members": [{"member": "In(OH)₂(H₂O)–NH₂", "ωB97M-V": -33.4, "PBE0-D3(BJ)": -23.4, "r²SCAN-D4": -32.5, "LC-ωPBE-D3(BJ)": -23.4, "ωB97M-V in C-PCM": -53.8}, {"member": "In(OH)₂(H₂O)–PH₂", "ωB97M-V": 19.7, "PBE0-D3(BJ)": 3.7, "r²SCAN-D4": 4.2, "LC-ωPBE-D3(BJ)": 4.7, "CCSD(T)": 18.8, "ωB97M-V in C-PCM": 5.0}, {"member": "In(OH)₂(H₂O)–AsH₂", "ωB97M-V": 26.5, "PBE0-D3(BJ)": 12.5, "r²SCAN-D4": 14.5, "LC-ωPBE-D3(BJ)": 10.3, "CCSD(T)": 29.8, "ωB97M-V in C-PCM": 25.4}, {"member": "In(OH)₂(H₂O)–SbH₂", "ωB97M-V": 56.8, "PBE0-D3(BJ)": 46.5, "r²SCAN-D4": 49.2, "LC-ωPBE-D3(BJ)": 40.4, "ωB97M-V in C-PCM": 57.8}], "agreement": {"margin": 4.0, "all methods": {"on_each_member's_sign": {"agree": 3, "disagree": 0, "too_close_to_tell": 1}, "on_each_pair's_order": {"agree": 6, "disagree": 0}}, "PBE0-D3(BJ) against ωB97M-V": {"on_each_member's_sign": {"agree": 3, "disagree": 0, "too_close_to_tell": 1}, "on_each_pair's_order": {"agree": 6, "disagree": 0}, "mean_difference": -7.57, "mean_absolute_difference_as_percent_of_the_mean_size": 36.9, "mean_absolute_difference_in_changes_between_members_as_percent_of_their_mean_size": 29.5}, "r²SCAN-D4 against ωB97M-V": {"on_each_member's_sign": {"agree": 4, "disagree": 0}, "on_each_pair's_order": {"agree": 6, "disagree": 0}, "mean_difference": -8.55, "mean_absolute_difference_as_percent_of_the_mean_size": 26.4, "mean_absolute_difference_in_changes_between_members_as_percent_of_their_mean_size": 19.3}, "LC-ωPBE-D3(BJ) against ωB97M-V": {"on_each_member's_sign": {"agree": 4, "disagree": 0}, "on_each_pair's_order": {"agree": 6, "disagree": 0}, "mean_difference": -9.4, "mean_absolute_difference_as_percent_of_the_mean_size": 42.2, "mean_absolute_difference_in_changes_between_members_as_percent_of_their_mean_size": 29.0}, "ωB97M-V in C-PCM against ωB97M-V": {"on_each_member's_sign": {"agree": 4, "disagree": 0}, "on_each_pair's_order": {"agree": 6, "disagree": 0}, "mean_difference": -8.8, "mean_absolute_difference_as_percent_of_the_mean_size": 27.3, "mean_absolute_difference_in_changes_between_members_as_percent_of_their_mean_size": 28.0}, "CCSD(T) against ωB97M-V": {"on_each_member's_sign": {"agree": 2, "disagree": 0}, "on_each_pair's_order": {"agree": 1, "disagree": 0}, "mean_difference": 1.2, "mean_absolute_difference_as_percent_of_the_mean_size": 9.1, "mean_absolute_difference_in_changes_between_members_as_percent_of_their_mean_size": 61.8}}}, {"quantity": "the free energy of the whole reaction with the neutral reagent, between separate molecules with no explicit water at 25 °C, in kJ/mol", "methods_and_checks": ["Each cluster is a free molecule, whose name gives the bond that breaks after a dash, or as atoms 1 and 2 of its SMILES, and one step's rate isn't a film's etch rate. The functionals' values are def2-TZVPD single points by PySCF 2.15.1, in SMD water unless another continuum is named, on B3LYP-D4's structures, which a learned potential proposed, and with B3LYP-D4's vibrations. Any CCSD(T) is Psi4 1.11's DLPNO, with MP2's correction to the basis limit and ωB97M-V's solvation. The separate reactants are the cluster alone, and the etchant with its waters, each at 1 mol/L but for water, which is pure.", "Against eight measured equilibria, ωB97M-V's net reactions are 28 kJ/mol (109%) too favourable for the four in which HF replaces a borate's OH, and 6 (47%) off on average for the rest."], "members": [{"member": "In(OH)₂(H₂O)–NH₂", "note": "The form of [NH2][In]([OH])([OH])<-[OH2] that is used has NH₃(In) and OH(In) in place of the named form's NH₂(In) and OH₂(In), since none was found that is clearly lower by ωB97M-V.", "ωB97M-V": -55.4, "PBE0-D3(BJ)": -56.3, "r²SCAN-D4": -55.3, "LC-ωPBE-D3(BJ)": -48.6, "CCSD(T)": -53.9, "ωB97M-V in C-PCM": -53.3}, {"member": "In(OH)₂(H₂O)–PH₂", "ωB97M-V": -66.9, "PBE0-D3(BJ)": -60.0, "r²SCAN-D4": -64.4, "LC-ωPBE-D3(BJ)": -66.9, "CCSD(T)": -66.4, "ωB97M-V in C-PCM": -64.1}, {"member": "In(OH)₂(H₂O)–AsH₂", "ωB97M-V": -49.6, "PBE0-D3(BJ)": -43.0, "r²SCAN-D4": -47.9, "LC-ωPBE-D3(BJ)": -52.1, "CCSD(T)": -48.8, "ωB97M-V in C-PCM": -47.3}, {"member": "In(OH)₂(H₂O)–SbH₂", "ωB97M-V": -35.5, "PBE0-D3(BJ)": -27.2, "r²SCAN-D4": -32.9, "LC-ωPBE-D3(BJ)": -38.3, "CCSD(T)": -35.0, "ωB97M-V in C-PCM": -33.7}], "agreement": {"margin": 4.0, "all methods": {"on_each_member's_sign": {"agree": 4, "disagree": 0}, "on_each_pair's_order": {"agree": 4, "disagree": 0, "too_close_to_tell": 2}}, "PBE0-D3(BJ) against ωB97M-V": {"on_each_member's_sign": {"agree": 4, "disagree": 0}, "on_each_pair's_order": {"agree": 5, "disagree": 0, "too_close_to_tell": 1}, "mean_difference": 5.23, "mean_absolute_difference_as_percent_of_the_mean_size": 10.9, "mean_absolute_difference_in_changes_between_members_as_percent_of_their_mean_size": 27.9}, "r²SCAN-D4 against ωB97M-V": {"on_each_member's_sign": {"agree": 4, "disagree": 0}, "on_each_pair's_order": {"agree": 6, "disagree": 0}, "mean_difference": 1.73, "mean_absolute_difference_as_percent_of_the_mean_size": 3.3, "mean_absolute_difference_in_changes_between_members_as_percent_of_their_mean_size": 8.3}, "LC-ωPBE-D3(BJ) against ωB97M-V": {"on_each_member's_sign": {"agree": 4, "disagree": 0}, "on_each_pair's_order": {"agree": 5, "disagree": 0, "too_close_to_tell": 1}, "mean_difference": 0.375, "mean_absolute_difference_as_percent_of_the_mean_size": 5.8, "mean_absolute_difference_in_changes_between_members_as_percent_of_their_mean_size": 31.3}, "CCSD(T) against ωB97M-V": {"on_each_member's_sign": {"agree": 4, "disagree": 0}, "on_each_pair's_order": {"agree": 6, "disagree": 0}, "mean_difference": 0.825, "mean_absolute_difference_as_percent_of_the_mean_size": 1.6, "mean_absolute_difference_in_changes_between_members_as_percent_of_their_mean_size": 3.3}, "ωB97M-V in C-PCM against ωB97M-V": {"on_each_member's_sign": {"agree": 4, "disagree": 0}, "on_each_pair's_order": {"agree": 6, "disagree": 0}, "mean_difference": 2.25, "mean_absolute_difference_as_percent_of_the_mean_size": 4.3, "mean_absolute_difference_in_changes_between_members_as_percent_of_their_mean_size": 3.2}}}]}